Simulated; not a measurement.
{"formula": "Ag2SO4", "space_group": "Fddd", "property": "point defect", "of": {"defect": "Na on Ag's site"}, "method": {"name": "r²SCAN supercell at one k-point, searched from several starting structures in PBEsol, corrected for its size, and set against HSE06's band edges", "program": "VASP 6.6.1, with our DFT code for the band edges and the permittivity, and pydefect 0.10.1 for the correction", "known_error": "This sort of defect wasn't checked systematically, but donors' levels deeper than 0.1 eV were 0.4 eV from measured ones on average, and anion vacancies' 0.6 eV; formation energies were 0.5 eV off for Schottky and Frenkel pairs, nearly all in halides, and a like calculation of neutral oxygen vacancies was 0.8 eV off."}, "notes": ["Charges from +2 to −2 were calculated, in a supercell of 56 atoms whose images lie 10.0 Å apart. There, at one mean-value k-point, away from Γ, VASP relaxed 15 defect structures with PBEsol, and then, with r²SCAN, the best at each charge that the defect held. A relaxation stops, often at its first step in the second functional, once it is predicted to gain under 4 meV more in the first or 8 meV in the second, and that gain is counted. One that runs out of steps may have up to 50 meV left. The size correction (after Kumagai and Oba) uses a static permittivity of 6.1 to 15.6 by axis.", "O₂ is taken as no richer than at 1000 K and 1 bar, and all else is at 0 K.", "An electron that might trap itself beside it wasn't sought. Only the nearest neighbours are listed, so longer bonds may be left out. HSE06 often makes so wide a gap too narrow, by a few tenths of an eV or, in the widest, by over 2 eV, so levels may lie further from one edge or both than is given, and one just inside the true gap may be missed. The edges' error also passes into the formation energies of charged states, and of those with a shallow or localised carrier.", "The remaining notes are on the crystal's structure and ground state.", "r²SCAN puts Cu's and Ag's filled d levels too high, so such a compound's gap is typically 0.8 to 1.5 eV too narrow, and can close."], "caution": "Some of these results are doubtful; see the notes after them.", "structure": {"origin_choice": 2, "cell": {"a": 5.573, "b": 10.963, "c": 12.541}, "sites": [["Ag", "16f", 0.125, 0.4263, 0.125], ["S", "8a", 0.125, 0.125, 0.125], ["O", "32h", 0.0267, 0.2955, 0.4436]], "relaxed_in": "r²SCAN", "starting_structure": "a measured one from the Crystallography Open Database"}, "values": {"host_band_gap_eV": 3.01, "stable_charges": [0], "transition_levels": [], "formation_energy_with_fermi_level_at_valence_band_top_eV": {"0": 0.17}, "formation_energy_with_fermi_level_in_mid_gap_eV": 0.17, "growth_for_these_energies": {"favours_the_defect": "most", "chemical_potentials_from_elements_at_0_K_eV": {"Na": -3.86, "Ag": -0.3}, "in_equilibrium_with": ["O₂ gas at 1000 K and 1 bar", "solid Ag₃SO₄ from our own calculations", "solid Na₂S₂O₇ from the Materials Project"]}}, "ground_state": {"method": "r²SCAN", "program": "our DFT code", "energy_above_hull_meV_per_atom": 0, "magnetic_order": "none"}, "notes_on_the_results": {"notes": ["Aligned by the mean electrostatic potential, HSE06's valence-band top lies 0.88 eV below r²SCAN's, and its conduction-band bottom 0.49 eV above r²SCAN's, whose gap is 1.64 eV with the supercell's settings. Unless it is said below, a deep level stays put while those edges move, so its depth changes by that edge's shift.", "At a charge of 0, it has 6 O at 2.37 to 2.66 Å, where Ag had 6 O at 2.36 to 2.71 Å. At a charge of +1 the defect has the localised hole. 71% of its orbital is on one Ag, with 6% on one O nearby. The Ag's 4 bonds to O, of 2.36 to 2.50 Å, change by between −0.25 and +0.06 Å.", "The following capture's numbers are only for information, and aren't settled, since the energy of one of its two charges isn't. At a charge of +1 the defect can capture an electron from the conduction-band bottom, which frees 2.34 eV. The atoms then move, by 6.4 amu^½ Å in mass-weighted distance, and give 1.13 eV to phonons, so the emission peaks at 1.22 eV. Of that relaxation, 0.37 eV is the correction for the cell's size, mostly for the ions' polarisation beyond it. The motion and its forces are only those within the cell. By the forces that set off that motion, the phonons' mean energy is 62 meV, and so the Huang–Rhys factor is 18. That makes the band 0.62 eV wide at half its height in the cold, and 0.68 eV at 300 K. The two states' parabolas cross 0.33 eV up, which is the classical barrier to capture without light. Any error in HSE06's gap passes into these energies.", "A hole traps itself beside it by 0.66 eV, and in the perfect crystal by 0.59 eV, so the defect hardly binds it, and the energy and levels at a charge of +1 aren't counted.", "These numbers aren't settled, and are only for information. With the Fermi level at the valence-band top, the formation energy came out at −0.50 eV at a charge of +1. A localised carrier's energy is from an orbital of the distorted cell without it, and moves with its band edge from r²SCAN to HSE06. Counted from the valence-band top, the runs put the level (+1/0) at 0.66 eV.", "The remaining notes are on the crystal's structure and ground state.", "Its cell's b ends 7% longer than in the measured structure from which it began, which is beyond the usual error."]}, "run_times": {"this_property": ["Our DFT code, r²SCAN single point (14 atoms, 4×4×4 k-mesh): 10 s on 4 vCPUs (AMD EPYC).", "Our DFT code, HSE06 single point with band energies (14 atoms, 4×4×4 k-mesh, bands at 1 k-point): 40 s on 16 vCPUs (AMD EPYC).", "Our DFT code, r²SCAN single point with band energies (14 atoms, 162 k-points, bands at 4 k-points): 15 s on 4 vCPUs (AMD EPYC).", "Our DFT code, r²SCAN DFPT Γ-point phonons, permittivity and Born charges with their ground state (14 atoms, 96 k-points, further k-points of its own for the field's response): 38 s on 16 vCPUs (AMD EPYC).", "pydefect, finite-size charge corrections, 18 runs: 2 to 3 s each on 4 vCPUs (Intel Xeon), summing to 41 s.", "Its runs, timed or not, include those on the perfect crystal, and any on an element, but not those behind its hull of competing phases."]}}